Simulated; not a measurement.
{"film": "amorphous In₂O₃", "defect": "a doubly ionised oxygen vacancy", "series": "Oxygen vacancies in whole cells of amorphous In–Ga–Zn oxides, from film to film", "method": "Plane-wave PAW DFT in our DFT code, at the one k-point (¼, ¼, ¼) and at the film's own fixed lattice. r²SCAN found the structures, with the middle of a smooth cutoff at 330 eV in the searches and then at 540 eV. HSE06, DD-PBE0 and HISS are single points at those structures, at 510 eV. DD-PBE0 has 1/ε∞ = 0.243 of exact exchange, by the film's calculated ε∞, and HISS is a double range-separated hybrid. An even number of electrons was relaxed without spin, and then tested for a lower magnetic state in r²SCAN, but not in the hybrids. \"HSE06, relaxed\" has each structure converged again in HSE06. The search alone was at the k-point (½, ½, ½). A site is named by the metals about its O in the perfect film. A vacancy's site is the O's place that is left over when all O are matched to those by the least movement. The vacancy was relaxed at every O, and again with each near O halfway into it. Further starts came from a learned potential, which relaxed nine hard shakes at every O, and annealed the 16 lowest sites for 16 ps at up to 900 K. The neutral vacancy was relaxed at every O and about the lowest ionised forms, with metals drawn together, but had no anneal of its own, which may raise the level. A neutral form counts only if it keeps its electrons, though one that gives them to the conduction band may lie lower. A minimum or a hop wasn't kept if its atoms that move over 0.5 Å (16 or more, for a neutral form) form a chain across the cell, and so join their own images. A glass can relax for good when it's disturbed. So at low or limiting minima the defect was undone and the film relaxed, and any gain of over 0.05 eV was added back there, and at each minimum that is nearer to that film than to the first. That test can miss a gain, so a low site may still owe some of its depth to one. It can also find a gain that a form hadn't taken, which puts that form too high. A vacancy's O was put back in its own place and in other holes, 24 of them for the lowest sites. A minimum's chain across the cell was counted from the first film. But once the search had ended, up to two refused minima of charge +2 were tested further, if they lay over 0.05 eV under the lowest and had no chain as counted from a film that had relaxed for good. Each was kept if it stayed that low after more tests for a gain, and also after allowing for its change against plain vacancies in a cell four times as large. A gain that those tests found was also added back at any kept minimum that is nearer to its film than to every earlier one. The table's energies are r²SCAN single points at 540 eV on the search's structures. An O's lowest minimum may also be one that the search for hops came upon, and the low sites were searched hardest. The cell's lowest were relaxed again at 540 eV. A linear fit of ours, of the hybrids' energies to interatomic distances, then picked any further minima of charge +2 that a hybrid might put under the lowest, and up to three of those were converged too. One was passed over if it lay in another relaxed film, or if its own or a neighbour's undoing showed a gain in r²SCAN, or by that fit one of over half its depth in a hybrid. No value is the fit's. A formation energy has the Fermi level at the same method's conduction edge, with the atoms at rest, counts O from ½O₂ and H from ½H₂, and has Kumagai and Oba's correction for a charge's images, as the mean over the cell's converged structures at that charge. The level is the Fermi level at which the lowest forms that were found at the two charges tie, wherever they lie in the cell. It's counted from that edge, so one in the gap is negative. Lengths, charges and harmonic wavenumbers are r²SCAN's. In, Ga and Zn count as bonded to O within 2.65, 2.35 and 2.5 Å, and to H within 2.45, 2.2 and 2.25. A bond to O is broken or made if it passes that by 0.15 Å on both sides.", "film's_making": "The film is modelled by 7 cubic, periodic and stoichiometric cells of 180 atoms, with no surface and no hydrogen of their own. A learned potential cooled each from a melt, at 30 K/ps from 1,900 to 700 K, at no pressure. Most compositions were cooled more slowly, but those like this one then tend to crystallise. 5 more of this film's cells were dropped for beginning to crystallise. r²SCAN relaxed the cells to zero pressure, though a cube keeps a shear stress of about 1 GPa, and aged them: it put a vacancy (neutral, and +2) or a proton at each O, or a hydride beside each metal atom, relaxed, undid that and relaxed again, and kept any form that was over 0.04 eV lower with no O–O or metal–metal bond. A wider search can still find lower ones. A sputtered or ALD film isn't made so, and its structure may differ.", "known_errors": "In six cells of different compositions, r²SCAN's search for the ionised vacancy went on with more starts at every O, about 65% more hops and a longer anneal at 1,000 K, which lowered the lowest site in two, by 0.05 and 0.15 eV (2 and 10% of the long-range barrier). None of those cells was of lowered density. A minimum that is nearer to several relaxed films than to the first takes the greatest of their gains, which may be too much. At the search's own sites every method takes r²SCAN's gain, which the lowest has in about a third of the cells. Some of a site's depth in a hybrid may be a gain of the film's that r²SCAN lacks. The remaining tests were of defects at single sites in such films. Forms in five compositions were relaxed again in cells eight times as large, in r²SCAN at the lower cutoff and with no new search. Some bare vacancies then gave their electrons to the band, and fell by 0.4 to 1.5 eV (30% of r²SCAN's gap or more), so the small cell can hold forms that a film wouldn't. They were all three neutral ones whose filled level lay within 0.3 eV of the conduction edge, three of 13 from there to 0.7, and seven of nine at +1 within 0.6, but none of 13 deeper forms. With electrons kept at the defect, 39 levels moved by 0.05 eV (root mean square; 4% of that gap), and 81 formation energies by 0.06, but 20 others, in which more than five atoms move over 0.5 Å, by 0.18 (15%). At the same structures, 16 r²SCAN levels differed in VASP by 0.04 eV, and 40 formation energies by 0.07 (root mean squares; 3 and 5% of the gap). From each method's conduction edge, 29 levels lay on average 0.57 eV higher in r²SCAN than in the RPA with G₀W₀'s edge, and 0.40 higher in HSE06 (19 and 14% of G₀W₀'s gap). DD-PBE0's and HISS's differed from the RPA's by 2 and 5% of it (root mean squares), though their gaps are 17% wider.", "lab_check": "We found no measured thermodynamic level or formation energy of this defect in an amorphous film, so those and their trends with composition are unchecked. In crystalline ZnO, each method makes the vacancy deep, with no stable +1 charge, as is observed. Its filled level's depth there was 32% (1.0 eV) less than its absorption peak's energy in HSE06, which misses our bar of 0.8 eV, and 9 to 11% less in DD-PBE0 and HISS. With no bar set, 53 neutral vacancies' filled levels in amorphous InGaZnO₄ were compared with the mean optical depths of states in two sorts of transistor, which were put down to vacancies only by comparison with DFT. On average HSE06's were 17 and 31% too shallow, DD-PBE0's 36 and 13% too deep, and HISS's within 15%. HSE06's gap of amorphous InGaZnO₄ is 21% under measured ones, and DD-PBE0's and HISS's are 8 to 9% over.", "cell": {"name": "cell 2", "atoms": "In72 O108", "side_Å": 13.55, "film's_density_g/cm³": 6.77, "defects_per_cm³": "4e+20"}, "table_in_r²SCAN": {"columns": "the O that was taken out and its metals; after a plain relaxation, the O whose place is vacant, the furthest move of an atom in Å and the energy; and the energy of the lowest minimum that was found with the first O's place vacant. Energies are in eV, over the table's lowest.", "rows": ["72 In3 80 2.4 0.74 1.90", "73 In3 73 1.6 1.80 1.80", "74 In4 74 1.2 0.37 0.25", "75 In4 126 2.5 1.35 none", "76 In3 76 1.0 1.92 1.92", "77 In4 77 0.5 1.71 1.71", "78 In3 78 1.0 1.41 1.35", "79 In4 79 0.6 1.38 1.38", "80 In3 80 1.2 0.74 0.51", "81 In4 81 0.9 1.52 1.52", "82 In3 82 1.1 1.46 1.46", "83 In3 83 1.8 0.71 0.71", "84 In4 84 1.1 1.78 1.78", "85 In3 74 2.2 0.37 none", "86 In4 86 0.9 1.92 1.86", "87 In3 87 1.6 1.45 0.98", "88 In4 176 2.5 0.43 0.86", "89 In3 89 1.3 1.24 1.16", "90 In3 90 1.4 1.05 1.04", "91 In4 91 0.9 1.69 1.69", "92 In4 92 0.8 1.63 0.69", "93 In4 93 0.6 1.63 1.63", "94 In4 94 0.6 1.92 1.81", "95 In3 122 2.3 0.95 none", "96 In4 96 0.8 3.19 3.19", "97 In4 97 1.3 1.54 1.47", "98 In4 98 0.9 2.35 1.84", "99 In4 99 0.4 0.35 0.35", "100 In4 99 2.1 0.35 none", "101 In3 101 0.7 2.23 2.23", "102 In4 159 1.9 0.96 0.91", "103 In3 126 2.2 0.57 1.63", "104 In3 104 1.4 0.80 0.76", "105 In4 105 0.6 2.68 2.68", "106 In4 106 1.0 2.14 2.02", "107 In4 107 0.6 1.93 1.73", "108 In4 108 1.2 2.20 2.20", "109 In4 109 1.2 1.97 1.97", "110 In3 110 0.9 2.36 2.32", "111 In4 122 2.6 0.79 none", "112 In3 112 0.5 2.11 1.89", "113 In4 113 1.1 2.34 2.30", "114 In4 122 2.1 0.79 0.75", "115 In3 115 1.1 1.87 1.87", "116 In4 116 0.7 0.91 0.91", "117 In4 117 0.6 2.28 2.24", "118 In3 118 0.8 1.97 1.97", "119 In3 119 0.9 0.80 0.59", "120 In4 74 2.8 0.61 2.10", "121 In3 121 1.2 0.56 0.56", "122 In3 122 0.7 0.79 0.59", "123 In4 123 0.7 1.91 1.57", "124 In4 124 0.8 1.68 1.68", "125 In4 125 0.6 1.82 1.72", "126 In4 126 0.9 0.57 0.57", "127 In4 127 0.4 2.45 2.30", "128 In3 128 0.5 1.87 1.57", "129 In3 129 1.1 1.48 0.82", "130 In4 104 3.0 0.80 1.07", "131 In3 131 0.7 1.54 1.35", "132 In3 132 0.4 1.40 0.76", "133 In5 133 1.4 1.05 0.89", "134 In4 134 0.6 2.17 2.17", "135 In4 135 0.8 1.05 0.91", "136 In3 99 2.4 1.32 2.24", "137 In3 137 0.6 1.15 1.13", "138 In4 124 3.0 1.68 none", "139 In4 139 0.9 2.05 1.87", "140 In4 140 1.4 1.79 1.79", "141 In3 141 0.6 1.81 1.81", "142 In3 142 0.8 1.22 1.08", "143 In4 143 0.8 1.29 1.16", "144 In4 144 0.6 1.96 1.91", "145 In3 145 0.8 1.89 1.89", "146 In4 121 2.7 0.56 none", "147 In3 147 1.0 1.06 1.06", "148 In4 148 0.6 2.13 2.13", "149 In4 125 2.7 1.82 none", "150 In3 150 0.5 1.08 1.08", "151 In3 151 1.1 2.65 2.59", "152 In4 152 0.8 1.63 1.63", "153 In4 153 0.7 1.13 1.13", "154 In3 154 0.7 1.58 1.17", "155 In4 155 0.9 1.26 0.78", "157 In4 159 2.3 0.81 1.82", "158 In3 158 0.7 1.01 0.00", "159 In3 159 0.8 0.81 0.56", "160 In3 160 0.6 1.40 1.40", "161 In4 161 0.6 2.79 2.57", "162 In4 162 1.4 0.56 0.40", "163 In4 163 0.8 1.63 1.63", "164 In4 164 0.7 1.84 1.28", "165 In3 165 0.8 1.48 1.23", "166 In4 166 1.2 1.43 1.13", "167 In3 167 1.3 1.64 1.64", "168 In4 168 1.4 1.92 1.92", "169 In4 159 2.5 0.81 1.42", "170 In3 170 0.5 1.93 1.18", "171 In3 171 1.2 1.47 1.47", "172 In3 172 0.8 1.90 1.90", "173 In4 173 0.8 1.69 1.25", "174 In4 174 0.7 1.67 1.32", "175 In3 175 0.7 1.49 1.49", "176 In4 176 0.6 0.43 0.25", "177 In3 177 1.3 1.63 1.63", "178 In4 178 0.6 1.34 1.34", "179 In4 116 1.6 1.03 1.19"], "after_a_plain_relaxation": {"mean_eV": 1.46, "standard_deviation_eV": 0.6, "mean_by_metals_eV": {"In3": "1.39 at 45 sites", "In4": "1.52 at 61 sites"}}}, "O_whose_plain_relaxation_failed_or_spanned_the_cell": {"In4": 1}, "cell's_gap_eV": {"r²SCAN": 1.09, "HSE06": 2.04, "DD-PBE0": 2.66, "HISS": 2.96, "HSE06, relaxed": 2.1}, "lowest_at_charge_+2": [{"site": "O 158 (In3)", "its_metals_in_the_perfect_film_(and_how_many_O_each_has)": "In at 2.08 Å (4 O), In at 2.19 Å (5 O), In at 2.29 Å (6 O)", "film's_change": {"furthest_move": "In by 1.66 Å", "move_over_0.5_Å": "6 In and 12 O", "bonds_broken": "6 In–O", "bonds_made": "11 In–O"}, "atoms_within_3.5_Å_xyz": "O 0.58 -1.11 1.21; In -1.76 1.76 -0.08; In 2.35 0.11 1.13; O -2.14 0.34 -1.52; In -0.42 -2.67 0.24; O -0.92 2.06 1.78; O 2.77 0.34 -0.90; O 0.47 0.13 -3.02; O 1.99 2.26 1.20; O -0.68 -2.87 -1.87", "formation_energy_eV": {"r²SCAN": 0.71, "HSE06": 0.67, "DD-PBE0": 1.24, "HISS": 1.63, "HSE06, relaxed": 0.73}, "notes": ["The site and the change that are given are counted from the first film, by which this form spans the cell. It lies nearer to a film that has itself relaxed, in which it's the vacancy of an O on In4, 6.9 Å from that site, and moves 3 atoms by over 0.5 Å. It was kept after the search had ended, so no hop from it or neutral form about it was tried, and the barrier and D take the search's way across, which wasn't sought in its own film.", "In r²SCAN at the search's settings it lies 0.26 eV (19% of the long-range barrier) under the lowest site that the search kept. Relaxed again in a cell four times as large, where its form may change, it rises by 0.03 eV (2%) against plain vacancies, which isn't included.", "Its own film has gained 0.67 eV in the search's r²SCAN, and at the higher cutoffs 0.67 eV in r²SCAN, 0.47 eV in HSE06, 0.49 eV in DD-PBE0 and 0.25 eV in HISS. Each method had its own gain added back, with HSE06's for relaxed HSE06. For D that gain is a free energy, with both films' vibrations, and is never under zero. The search's own sites lack those corrections, so their shares of the time don't quite compare, and for D at the edge the neutral form has the vibrations of the lowest of them."]}, {"site": "O 74 (In4)", "its_metals_in_the_perfect_film_(and_how_many_O_each_has)": "In at 2.10 Å (5 O), In at 2.16 Å (6 O), In at 2.18 Å (5 O), In at 2.22 Å (5 O)", "film's_change": {"furthest_move": "In by 1.76 Å", "move_over_0.5_Å": "6 In and 8 O", "bonds_broken": "9 In–O", "bonds_made": "9 In–O"}, "atoms_within_3.5_Å_xyz": "O 0.58 -0.42 -1.30; O -1.84 -0.61 0.87; In -0.75 -2.09 -0.14; In -1.00 0.84 -1.86; In -0.97 0.89 2.16; In 2.49 -0.86 -0.20; O 1.20 -2.33 0.67; O 0.81 0.12 2.85; O -0.17 2.66 1.54; O -2.05 2.18 -0.75; O -0.45 -2.78 -2.07", "formation_energy_eV": {"r²SCAN": 0.95, "HSE06": 1.03, "DD-PBE0": 1.59, "HISS": 2.12, "HSE06, relaxed": 1.05}}], "lowest_at_charge_0,_from_233_starts": [{"site": "O 99 (In4)", "trapped_electrons": {"of_the_highest_filled_level": "In with 4 O has 23% (and gains 0.68 e), In with 5 O has 11% (and gains 0.33 e)", "closest_of_those_metals": "In–In at 2.85 Å, against 3.21 in the perfect film"}, "film's_change": {"furthest_move": "O by 0.90 Å", "move_over_0.5_Å": "1 O", "bonds_broken": "1 In–O", "bonds_made": "1 In–O"}, "atoms_within_3.5_Å_xyz": "In -1.60 -1.03 0.35; In 1.17 -1.68 0.06; O 2.01 0.39 -0.21; O -0.64 1.28 2.08; In 1.40 1.10 1.81; In 1.08 1.67 -1.74; O -0.28 2.67 -0.47; O -2.84 0.65 0.07; O 0.85 -2.13 -1.95; O 1.73 -1.00 2.29; O -2.20 -1.16 -2.08; O 0.23 0.59 -3.24; In -1.94 2.53 1.00; O -1.75 -1.21 2.69", "formation_energy_eV": {"r²SCAN": 2.42, "HSE06": 2.23, "DD-PBE0": 2.24, "HISS": 2.7, "HSE06, relaxed": 2.21}, "notes": ["Here, in r²SCAN, the highest filled level lies over the conduction edge or within 0.3 eV of it, so in a larger cell the band may take its electrons."]}, {"site": "O 83 (In3)", "trapped_electrons": {"of_the_highest_filled_level": "In with 4 O has 23% (and gains 0.66 e), In with 4 O has 16% (and gains 0.43 e)", "closest_of_those_metals": "In–In at 2.99 Å, against 3.62 in the perfect film"}, "film's_change": {"furthest_move": "In by 0.50 Å"}, "atoms_within_3.5_Å_xyz": "In -0.83 1.23 0.69; In 1.82 0.54 -0.51; O 0.81 -2.22 -0.53; In -1.19 -2.46 -0.97; O -1.96 0.28 2.24; O -2.67 1.23 -0.66; O -1.52 -1.04 -2.41; O 1.67 -0.27 -2.61; In -1.23 -1.79 2.44; O -2.28 -2.25 0.71; O 2.11 -1.37 2.21; O 0.44 1.96 2.77", "formation_energy_eV": {"r²SCAN": 2.57, "HSE06": 2.4, "DD-PBE0": 2.4, "HISS": 2.87, "HSE06, relaxed": 2.4}}, {"site": "O 72 (In3)", "trapped_electrons": {"of_the_highest_filled_level": "In with 4 O has 15% (and gains 0.55 e), In with 4 O has 9% (and gains 0.39 e)", "closest_of_those_metals": "In–In at 2.96 Å, against 3.47 in the perfect film"}, "film's_change": {"furthest_move": "In by 0.33 Å", "bonds_made": "1 In–O"}, "atoms_within_3.5_Å_xyz": "In 0.46 -0.68 1.48; In -1.78 0.27 -0.21; In 0.95 -0.29 -1.60; O 2.22 1.17 -0.04; O -1.01 2.31 0.62; O 0.56 -2.35 -1.54; O -2.14 -1.62 -1.08; O 0.60 2.06 -2.01; In 0.89 2.94 0.01; O 1.00 1.06 2.79; O -0.29 -2.95 1.32; O 2.47 -1.12 1.98; O -0.81 -0.84 3.17; O -2.57 1.30 -1.82; O -0.43 -0.19 -3.38", "formation_energy_eV": {"r²SCAN": 2.68, "HSE06": 2.54, "DD-PBE0": 2.54, "HISS": 3.09, "HSE06, relaxed": 2.54}}], "level_(+2/0)_from_the_conduction_edge_eV": {"r²SCAN": 0.86, "HSE06": 0.78, "DD-PBE0": 0.5, "HISS": 0.54, "HSE06, relaxed": 0.74}, "methods_agree_on_its_sign": true, "notes": ["The defect was undone at 49 minima of charge +2, and gains of up to 0.89 eV were added back at 32 of all 504.", "In the search's r²SCAN a refused minimum lay 0.30 eV (23% of the long-range barrier) under the lowest site, in a film that had relaxed for good, with the gain that was then known added back. It wasn't kept, as its own or a neighbouring minimum's test found a still lower film, though it may not have taken all that gain."], "run_times": ["rough r²SCAN relaxations of a search, in our DFT code, 125 runs (179 atoms): 91 to 5,070 s each on 4 vCPUs (AMD EPYC, Intel Xeon).", "relaxations with a learned potential, and not DFT, 2 runs (179 atoms): 52 to 93 s each on one shared H100.", "anneals by molecular dynamics, and relaxations with a learned potential, and not DFT, 2 runs (179 atoms): 301 to 423 s each on one shared H100.", "r²SCAN single points at the search's sites, with the search for lower states, in our DFT code, 7 runs (179 atoms): 1,513 to 7,411 s each on 8 vCPUs (AMD EPYC, Intel Xeon).", "r²SCAN single points at the search's sites, with the search for lower states, in our DFT code (179 atoms): 10 s on one H100.", "r²SCAN relaxation and single point, in our DFT code, 13 runs (179 to 180 atoms): 180 to 756 s each on 8 vCPUs (AMD EPYC, Intel Xeon).", "single points in HSE06, DD-PBE0, HISS, with the search for lower states, in our DFT code, 17 runs (179 to 180 atoms): 38 to 71 s each on one H100.", "HSE06 relaxation and single point, in our DFT code, 11 runs (179 atoms): 21 to 27 s each on one H100.", "single points in HSE06, DD-PBE0, HISS, with the search for lower states, in our DFT code (180 atoms): 42 s on one H200.", "HSE06 relaxation and single point, in our DFT code (180 atoms): 24 s on one H200.", "rough r²SCAN relaxations of a search, in our DFT code (180 atoms): 54 s on 8 vCPUs (AMD EPYC).", "single points in r²SCAN, HSE06, DD-PBE0, HISS, with the search for lower states, in our DFT code (180 atoms): 145 s on one H200.", "single points in HSE06, with the search for lower states, in our DFT code (180 atoms): 43 s on one H200.", "the whole cell's rough r²SCAN force constants, by finite differences, in our DFT code, 15 runs (179 to 180 atoms): 144 to 197 s each on one H100.", "r²SCAN saddle search and single point, in our DFT code, 5 runs (179 atoms): 239 to 1,559 s each on 8 vCPUs (AMD EPYC, Intel Xeon).", "HSE06 saddle search and single point, in our DFT code, 5 runs (179 atoms): 32 to 72 s each on one H100.", "the molecule O₂ in each method, in our DFT code (2 atoms): 53 s on one H200."]}